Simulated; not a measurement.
{"formula": "MoCrC", "space_group": "P2_1/c", "property": "orbital make-up of the electronic states", "method": {"name": "r²SCAN, with Löwdin's projections of the states", "program": "our DFT code", "known_error": "In our tests on 61 crystals, our DFT code and VASP agreed within 0.05 eV on a centre and 1 point on a share nine times in ten, but another choice of orbitals often changes a share by 10 to 60% of itself, and typically moves a centre by 0.1 eV, or by 0.3 for an early metal's d and 0.7 for a metal's p."}, "notes": ["Our DFT code projects the states on free atoms' orbitals, made orthogonal by Löwdin's method, and our own script averages over energy, so counts and shares are approximate.", "A shell's centre is the mean energy of the middle 80% of its filled states, over all its element's atoms, and its marks are the means around their 10% and 90% points. Its count includes its share of the bonds, so a formally empty shell has one too.", "Energies are from the Fermi level, and states are counted down to −17 eV. A shell may have gaps between its marks, so its centre is a mean and needn't be a level. Weight in a distant band can pull a mark far out, and the centre too.", "Densities of states are of both spins, and are converged to about 5%, except beside narrow peaks and in dips. Those at the Fermi level are averaged over about 0.1 eV, so beside a steep edge they take in its tail.", "The rest of the states lies in shells that aren't named, such as most elements' outer s, or in no orbital, as between the atoms. Most metals' empty p shells aren't projected on, so their neighbours' counts and shares take in part of that weight.", "The remaining notes are on the crystal's structure and ground state.", "r²SCAN puts the magnetic metals Cr, Fe and Co too low in energy beside many of their compounds, so one that has been made can seem unstable, most of all where that element is among its competing phases.", "r²SCAN can give a metal moments that are too large, or that the real one lacks, and can choose the wrong order."], "structure": {"cell": {"a": 4.638, "b": 5.109, "c": 7.344, "beta": 127.35}, "sites": [["Mo", "4e", 0.1201, 0.0777, 0.3819], ["Cr", "4e", 0.3677, 0.5747, 0.6175], ["C", "4e", 0.3796, 0.7511, 0.3731]], "relaxed_in": "r²SCAN", "starting_structure": "a calculated one from the Alexandria database"}, "values": {"filled_shells": {"Mo 4d": {"electrons_per_atom": 5.1, "centre_eV": -3.32, "lower_mark_eV": -7.5, "upper_mark_eV": -0.8}, "Cr 3d": {"electrons_per_atom": 5.0, "centre_eV": -2.41, "lower_mark_eV": -5.9, "upper_mark_eV": -0.5}, "C 2p": {"electrons_per_atom": 3.3, "centre_eV": -5.01, "lower_mark_eV": -6.6, "upper_mark_eV": -2.6}}, "states_at_the_fermi_level_per_eV_per_atom": 0.64, "mean_states_per_eV_per_atom_in_ranges_from_the_fermi_level": {"−1.5 to 0 eV": 0.65, "−0.3 to 0 eV": 0.67, "0 to 0.3 eV": 0.7, "0 to 1.5 eV": 0.7}, "shares_at_the_fermi_level_percent": {"Cr 3d": 56, "Mo 4d": 33, "C 2p": 7, "the rest": 4}, "states_at_the_fermi_level_per_eV_per_atom_of_its_element": {"Mo 4d": 0.64, "Cr 3d": 1.07, "C 2p": 0.14}}, "ground_state": {"method": "r²SCAN", "program": "our DFT code", "energy_above_hull_meV_per_atom": 66, "magnetic_order": "antiferromagnetic"}, "notes_on_the_results": {"notes": ["Within 1.5 eV of the Fermi level the density of states, per eV and atom and averaged over about 0.1 eV, is highest (0.90) at +1.40 eV. Within 1.5 eV of the Fermi level it is lowest (0.41) at −1.05 eV."]}, "run_times": {"this_property": ["Our DFT code, r²SCAN single point with density of states (12 atoms, 336 k-points, 2,002-point k-mesh for the density of states, spin-polarised): 2.5 min on 16 vCPUs (AMD EPYC)."]}}